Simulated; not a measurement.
{"formula": "YPd3Pt2", "space_group": "R-3m", "property": "orbital make-up of the electronic states", "method": {"name": "r²SCAN, with Löwdin's projections of the states", "program": "our DFT code", "known_error": "In our tests on 61 crystals, our DFT code and VASP agreed within 0.05 eV on a centre and 1 point on a share nine times in ten, but another choice of orbitals often changes a share by 10 to 60% of itself, and typically moves a centre by 0.1 eV, or by 0.3 for an early metal's d and 0.7 for a metal's p."}, "notes": ["Our DFT code projects the states on free atoms' orbitals, made orthogonal by Löwdin's method, and our own script averages over energy, so counts and shares are approximate.", "A shell's centre is the mean energy of the middle 80% of its filled states, over all its element's atoms, and its marks are the means around their 10% and 90% points. Its count includes its share of the bonds, so a formally empty shell has one too.", "Energies are from the Fermi level, and states are counted down to −12 eV, or −17 for Y 4d. A shell may have gaps between its marks, so its centre is a mean and needn't be a level. Weight in a distant band can pull a mark far out, and the centre too.", "Densities of states are of both spins, and are converged to about 5%, except beside narrow peaks and in dips. Those at the Fermi level are averaged over about 0.1 eV, so beside a steep edge they take in its tail.", "The rest of the states lies in shells that aren't named, such as most elements' outer s, or in no orbital, as between the atoms. Most metals' empty p shells aren't projected on, so their neighbours' counts and shares take in part of that weight.", "The d shell of Y is wide enough to take in part of the neighbours' states, so its weight in the filled states and at the Fermi level can be too high.", "These states are calculated without spin–orbit coupling, which would split Pt 5d."], "values": {"filled_shells": {"Y 4d": {"electrons_per_atom": 2.0, "centre_eV": -3.16, "lower_mark_eV": -5.1, "upper_mark_eV": -1.0}, "Pd 4d": {"electrons_per_atom": 9.3, "centre_eV": -2.63, "lower_mark_eV": -4.4, "upper_mark_eV": -0.8}, "Pt 5d": {"electrons_per_atom": 9.0, "centre_eV": -3.0, "lower_mark_eV": -5.1, "upper_mark_eV": -0.7}}, "states_at_the_fermi_level_per_eV_per_atom": 0.6, "mean_states_per_eV_per_atom_in_ranges_from_the_fermi_level": {"−1.5 to 0 eV": 1.22, "−0.3 to 0 eV": 0.94, "0 to 0.3 eV": 0.47, "0 to 1.5 eV": 0.33}, "shares_at_the_fermi_level_percent": {"Pt 5d": 48, "Pd 4d": 33, "Y 4d": 5, "the rest": 13}, "states_at_the_fermi_level_per_eV_per_atom_of_its_element": {"Y 4d": 0.2, "Pd 4d": 0.4, "Pt 5d": 0.87}}, "structure": {"cell": {"a": 5.662, "c": 21.319}, "sites": [["Y", "6c", 0, 0, 0.2192], ["Pd", "18h", 0.1636, 0.8364, 0.5574], ["Pt", "3a", 0, 0, 0], ["Pt", "9e", 0.5, 0, 0]], "relaxed_in": "r²SCAN", "starting_structure": "a calculated one from the Alexandria database"}, "ground_state": {"method": "r²SCAN", "program": "our DFT code", "energy_above_hull_meV_per_atom": 57, "magnetic_order": "none"}, "notes_on_the_results": {"notes": ["Within 1.5 eV of the Fermi level the density of states, per eV and atom and averaged over about 0.1 eV, is highest (1.58) at the lower end of that range. Within 1.5 eV of the Fermi level it is lowest (0.23) at +1.45 eV."]}, "run_times": {"this_property": ["Our DFT code, r²SCAN single point with density of states (12 atoms, 8×8×8 k-mesh, 14×14×14 k-mesh for the density of states): 60 s on 16 vCPUs (Intel Xeon)."]}}